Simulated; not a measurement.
{"formula": "C6H5N3OS", "space_group": "P2_1", "property": "relaxed structure and formation energy", "method": {"name": "r²SCAN+rVV10", "program": "dft", "known_error": "On molecular and organic crystals with hydrogen in our tests, none with a Hubbard U, it put 14 formation energies 0.1 eV per atom below their measured enthalpies, and made volumes 5% too small, on average. Its competing phases and elements may have used any of our builds. Put on one zero, their energies agreed within 0.13 meV per atom in nine of ten, but about one magnetic run in fifty ended in another state."}, "notes": ["The hull is built from a list of measured and predicted phases of these elements, in the same method. Most of those were relaxed by a learned potential and then loosely by DFT, which in a few left the potential's cell as it was.", "The formation energy leaves out zero-point energy, which matters with so much hydrogen.", "The cohesive energy is relative to free atoms, and not to free molecules.", "An organic compound can lie far above the hull and still keep, since its bonds change only over high barriers.", "The groups are judged by their atoms' distances, and leave out bonds to metals.", "A label such as C1 counts that element's sites, in the structure's order.", "The formation energy is relative to graphite, H₂ molecules, O₂ molecules, N₂ molecules and orthorhombic S₈.", "Our list of phases has no other structure of this formula, so none was compared.", "In a crystal of molecules, the gap in r²SCAN+rVV10 was typically 35 to 45% narrower than by G₀W₀ in our tests."], "values": {"formation_energy_eV_per_atom": -0.055, "energy_above_hull_meV_per_atom": 270, "cohesive_energy_eV_per_atom": 4.95, "band_gap_eV": 2.8, "gap_is_direct": false, "least_direct_gap_eV": 2.82, "density_g_per_cm3": 1.73, "volume_Å3_per_atom": 10.04, "magnetic_order": "none", "covalent_groups_of_non_metals_per_formula_unit": {"C6H5N3OS": 1}, "dimensions_of_bonding": 0, "is_polar": true, "nearest_neighbours_Å": {"C–H": 1.08, "C–O": 1.24, "C–N": 1.3, "N–S": 1.64}, "neighbours": {"C1": "1 H at 1.09 Å, 1 N at 1.30 Å and 1 C at 1.47 Å (N–C–C 129°)", "C2": "1 O at 1.24 Å and 2 C at 1.43 and 1.47 Å", "C3": "1 N at 1.36 Å, 1 C at 1.40 Å (N–C–C 111°) and 1 S at 1.72 Å", "C4": "1 N at 1.38 Å and 2 C at 1.40 and 1.43 Å", "C5": "3 H at 1.09 Å and 1 N at 1.46 Å", "C6": "1 H at 1.08 Å and 2 N at 1.33 and 1.35 Å (N–C–N 113°)", "H1, H2, H3, H4 and H5": "1 C at 1.08 to 1.09 Å", "O": "1 C at 1.24 Å", "N1": "1 C at 1.30 Å and 1 S at 1.64 Å (C–N–S 125°)", "N2": "2 C at 1.33 and 1.36 Å (104° apart)", "N3": "3 C (1 at 1.35, 1 at 1.38 and 1 at 1.46 Å)", "S": "1 N at 1.64 Å and 1 C at 1.72 Å (N–S–C 104°)"}, "lowest_mixture_of_other_formulas": [{"formula": "NH4CH2O2N", "space_group": "Ibam", "share_of_atoms": 0.344, "formation_energy_eV_per_atom": -0.731, "structure_is_from": "the Materials Project"}, {"formula": "C", "share_of_atoms": 0.331}, {"formula": "(NH4)2S5", "space_group": "P2_1/c", "share_of_atoms": 0.188, "formation_energy_eV_per_atom": -0.3, "structure_is_from": "the Materials Project"}, {"formula": "N2", "space_group": "P4_2/mnm", "share_of_atoms": 0.075, "formation_energy_eV_per_atom": -0.047, "structure_is_from": "the Materials Project"}, {"formula": "C3H6N6", "space_group": "P2_1/c", "share_of_atoms": 0.062, "formation_energy_eV_per_atom": -0.23}], "energy_above_that_mixture_meV_per_atom": 270}, "measured": ["Measured at an unlisted temperature: a = 7.837 Å, b = 3.880 Å, c = 11.518 Å and β = 97.09° (Tetrahedron Letters, 1991; COD 5000265). The relaxed volume is 7.5% smaller. In the measured cell, the relaxed fractional coordinates put every atom but H within 0.09 Å of its measured place, and every H within 0.34 Å. A measured place of H is often rough, above all where it was found with X-rays, which hardly see H and put it too near the atom that it is bonded to.", "Measured: volume 10.86 Å³/atom (diffraction)."], "structure": {"cell": {"a": 7.762, "b": 3.676, "c": 11.362, "beta": 97.47}, "sites": [["C", "2a", 0.0006, 0, 0.3428], ["C", "2a", 0.181, 0.13, 0.3609], ["C", "2a", 0.204, 0.9296, 0.1514], ["C", "2a", 0.2721, 0.0797, 0.2607], ["C", "2a", 0.4324, 0.8435, 0.6641], ["C", "2a", 0.4627, 0.0837, 0.1347], ["H", "2a", 0.0706, 0.5248, 0.5809], ["H", "2a", 0.3294, 0.9609, 0.7085], ["H", "2a", 0.3788, 0.6406, 0.5997], ["H", "2a", 0.417, 0.6372, 0.901], ["H", "2a", 0.4949, 0.0531, 0.6174], ["O", "2a", 0.2417, 0.2752, 0.4559], ["N", "2a", 0.0854, 0.3584, 0.7516], ["N", "2a", 0.3231, 0.9328, 0.0738], ["N", "2a", 0.4394, 0.1775, 0.2465], ["S", "2a", -0.0077, 0.7845, 0.1234]], "relaxed_in": "r²SCAN+rVV10", "before_relaxation": {"source": "a measured one from the Crystallography Open Database", "space_group": "P2_1", "cell": {"a": 7.837, "b": 3.88, "c": 11.518, "beta": 97.09}, "sites": [["C", "2a", 0.0089, 0, 0.3439], ["C", "2a", 0.1855, 0.1304, 0.3589], ["C", "2a", 0.2075, 0.9465, 0.1537], ["C", "2a", 0.2743, 0.0891, 0.2601], ["C", "2a", 0.4324, 0.8452, 0.6679], ["C", "2a", 0.4612, 0.1, 0.1353], ["H", "2a", 0.0524, 0.5235, 0.5893], ["H", "2a", 0.3289, 0.8877, 0.7022], ["H", "2a", 0.4082, 0.6918, 0.6026], ["H", "2a", 0.4338, 0.6419, 0.8972], ["H", "2a", 0.4761, 0.059, 0.6417], ["O", "2a", 0.2421, 0.2749, 0.4514], ["N", "2a", 0.0767, 0.3562, 0.748], ["N", "2a", 0.3231, 0.948, 0.0744], ["N", "2a", 0.4396, 0.1884, 0.245], ["S", "2a", 0.001, 0.789, 0.1268]]}}, "notes_on_the_results": {"notes": ["DFT reaches this structure both by itself and after a learned potential has taken the relaxation's first steps. No distortion of lower symmetry was looked for, except any that an order of spins or orbitals brings, so the crystal may be unstable against one.", "Its volume ends 8% smaller than in the measured structure from which it began. The calculation leaves out thermal and zero-point expansion.", "The strongest bonds, judged by their lengths, form separate C₆H₅ON₃S groups, and the shortest contact between those is H–O at 2.26 Å. Between atoms other than H it is C–O at 3.06 Å.", "The relaxed crystal is itself among the listed phases, and the Materials Project or the COD lists a sample in its space group.", "No moments survive from a start with parallel spins.", "The band gap is indirect, from a point near k = (0.03, 0.21, 0.48) to the zone-boundary point k = (0, 0, 0.5). The least direct gap lies at a point near k = (0.01, 0.18, 0.46). Here k is in the reciprocal axes of the conventional cell."]}, "run_times": {"relaxation_and_ground_state": ["The learned potential PET-MAD, first guess at the structure, which DFT may not use (32 atoms): 30 s on 4 vCPUs (AMD EPYC).", "r²SCAN+rVV10 single point, 2 runs (32 atoms, 30 k-points, spin-polarised): 10 s each on 16 vCPUs (AMD EPYC).", "r²SCAN+rVV10 relaxation, 4 runs (32 atoms): from 9 s (30 k-points, 2 steps) to 27 s (30 k-points, 13 steps) on 16 vCPUs (AMD EPYC), summing to 64 s.", "r²SCAN+rVV10 single point with band energies, 3 runs (32 atoms, 30 k-points): from 7 s (bands at 45 k-points) to 15 s (bands at 87 k-points) on 16 vCPUs, summing to 32 s.", "Together these used 33 vCPU-minutes."]}}